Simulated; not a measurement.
{"material": "amorphous Ga₀.₈Si₀.₂O₁.₁₆N₀.₂₉ on monolayer MoTe₂", "family": "amorphous insulators on monolayer channels", "design": {"channel": "MoTe2", "host": "Ga", "guest": "Si", "share": 0.2, "nitrogen": 0.2}, "what": "one periodic stack of amorphous Ga₀.₈Si₀.₂O₁.₁₆N₀.₂₉ and monolayer MoTe₂, with two interfaces", "formula": "Ga56Mo12H8N22O83Si14Te24", "method": "A stack is periodic, with one perfect trigonal prismatic sheet of 12 formula units between the two faces of a film of the insulator. The film was melted and quenched alone by the learned potential PET-MAD, with every mass set to 25 u, and four hydrogens on each face, which extra anions balance (two H₂O in an oxide). Restraints kept it within 21 Å, the anions apart, and each hydrogen on an anion near its face. That potential, with D3's dispersion, laid the sheet on the film and set the stack's height. Then r²SCAN+rVV10 relaxed its atoms for up to about eight steps at Γ, and r²SCAN at one other k-point lined up the sheet and the film's middle by the potentials at their atoms. The insulator's edges are medians over 6 cells of the glass alone, which PET-MAD quenched and r²SCAN relaxed. They are from PBE0 with 1/ε∞ of exact exchange, in one snapshot of PET-MAD's zero-point and 300 K vibrations. The sheet is cut from the 2H crystal, as r²SCAN+rVV10 relaxes that. Its edges are the free sheet's in HSE06, each moved as spin–orbit coupling moves r²SCAN's. The code is our DFT code, but for the crystal, the spin–orbit shifts and the glass's ε∞, which are VASP's.", "check_against_measurements": {"summary": "This method failed its check, against 20 barriers for holes by photoemission on MoS₂ and WS₂ of one or more layers. A change of insulator was 1.31 eV off (root mean square), where 0.5 was allowed and predicting no change gives 1.28. The values were 1.0 eV off, and the worst, one each of TiO₂ and ZnO, 2.5 eV. Three changes of channel on silica were 0.95 eV off, against 0.57. Six conduction edges by internal photoemission were from 0.4 eV too low to 1.4 eV too high. These figures are from before hydrogen was tethered to the anions in the melt. The channel's gap, which the barrier for electrons subtracts, is unchecked, as are the density, the permittivity and the bonds.", "properties": {}}, "caveats": ["The barriers rest on the dipoles of the film's faces, which the potential and the assumed amount of hydrogen set, and the standard errors leave that out. The potential feels no long-range field, and nothing keeps a film unpolarised. So a stack's barriers are for the film's middle, between faces whose own can differ by 2 eV. An insulator that is grown on a sheet may meet it quite differently, and its screening of the sheet's gap isn't included.", "A stack has a gap if r²SCAN gives it over 0.3 eV at its one k-point. The others are averaged in, and the mean is unsound if they are the majority.", "By our own rule, a cell is partly crystallised if its cations' strongest Bragg peak is over half a perfect crystal's. Glassy ones have 0.15 to 0.4 of it, and some lie between.", "The hybrid's gaps of these glasses can miss those of real films by about 2 eV either way. Silica's is 9.9 eV against a measured 8.9 (Afanas'ev and Stesmans, 2000).", "The quick quench leaves defects in some films, such as molecules of water, or silicon with under four anions."], "this_stack": {"electron_barrier_ev": -0.004, "hole_barrier_ev": 2.983, "r2scan_gap_at_one_k_point_ev": 1.496}, "mean_of_all_stacks": {"electron_barrier_ev": -0.237, "hole_barrier_ev": 3.215, "percent_with_a_gap": 93.75}, "partly_crystallised": false, "strongest_bragg_peak_of_the_cations": 0.17, "closest_pair_across_without_hydrogen": {"atoms": "Te–O", "angstrom": 3.22}, "hydrogens_on_no_anion": 0, "oxygens_with_two_or_more_hydrogens": 0, "silicons_with_under_four_anions": 0, "quench_ps": 14.4, "structure_from_learned_potential": {"lattice_angstrom": [[12.271, 0.0, 0.0], [-6.135, 10.627, 0.0], [0.0, 0.0, 26.384]], "sites_fractional": [["Mo", 0.1424, 0.6442, 0.0575], ["Te", 0.8108, 0.3139, 0.9903], ["Te", 0.8119, 0.313, 0.1261], ["Mo", 0.3104, 0.9781, 0.0572], ["Te", 0.9766, 0.6444, 0.9888], ["Te", 0.9774, 0.6458, 0.126], ["Mo", 0.1436, 0.1446, 0.0575], ["Te", 0.8105, 0.8127, 0.989], ["Te", 0.8111, 0.8121, 0.1254], ["Mo", 0.3114, 0.4803, 0.0574], ["Te", 0.9782, 0.1456, 0.9893], ["Te", 0.9778, 0.146, 0.1258], ["Mo", 0.4777, 0.8123, 0.0571], ["Te", 0.1441, 0.4787, 0.9892], ["Te", 0.1441, 0.4787, 0.1258], ["Mo", 0.4781, 0.3117, 0.0581], ["Te", 0.1432, 0.9776, 0.9892], ["Te", 0.1422, 0.9757, 0.1245], ["Mo", 0.6444, 0.6461, 0.0575], ["Te", 0.3113, 0.3118, 0.9899], ["Te", 0.3106, 0.3126, 0.1252], ["Mo", 0.8118, 0.9796, 0.0575], ["Te", 0.4782, 0.6463, 0.9889], ["Te", 0.478, 0.6468, 0.1256], ["Mo", 0.6437, 0.1476, 0.0586], ["Te", 0.3088, 0.8104, 0.9895], ["Te", 0.3107, 0.8106, 0.1247], ["Mo", 0.8112, 0.4799, 0.0581], ["Te", 0.4778, 0.1449, 0.9896], ["Te", 0.4756, 0.1443, 0.1266], ["Mo", 0.9764, 0.8106, 0.0568], ["Te", 0.6441, 0.4784, 0.9896], ["Te", 0.6447, 0.4796, 0.1263], ["Mo", 0.9779, 0.3124, 0.0575], ["Te", 0.6443, 0.9823, 0.9908], ["Te", 0.6441, 0.9795, 0.125], ["O", 0.8477, 0.3081, 0.8056], ["O", 0.2559, 0.5694, 0.4758], ["N", 0.1462, 0.2062, 0.321], ["O", 0.871, 0.389, 0.2526], ["Ga", 0.387, 0.2247, 0.6682], ["Ga", 0.5612, 0.7585, 0.2861], ["Ga", 0.8755, 0.4841, 0.6365], ["Ga", 0.0386, 0.1372, 0.4387], ["Ga", 0.7474, 0.6593, 0.7697], ["O", 0.6581, 0.1537, 0.6502], ["Ga", 0.1529, 0.0378, 0.5482], ["Ga", 0.6431, 0.703, 0.5744], ["O", 0.1895, 0.6751, 0.3391], ["O", 0.7215, 0.9578, 0.3145], ["O", 0.571, 0.6306, 0.3151], ["Ga", 0.3765, 0.5738, 0.5196], ["Ga", 0.7937, 0.9938, 0.5762], ["Ga", 0.4036, 0.5583, 0.6467], ["Si", 0.0822, 0.6741, 0.3792], ["O", 0.5485, 0.6871, 0.5115], ["O", 0.1929, 0.0958, 0.229], ["Ga", 0.4171, 0.799, 0.6742], ["Ga", 0.9507, 0.2927, 0.7633], ["Si", 0.2339, 0.6631, 0.5937], ["O", 0.2112, 0.2484, 0.419], ["O", 0.9194, 0.7599, 0.7637], ["O", 0.6242, 0.2249, 0.851], ["O", 0.8515, 0.1164, 0.6251], ["O", 0.6023, 0.1972, 0.7407], ["N", 0.8974, 0.1496, 0.4204], ["Ga", 0.0933, 0.4023, 0.6564], ["Ga", 0.8036, 0.3711, 0.4976], ["Ga", 0.0899, 0.3254, 0.3177], ["Si", 0.9858, 0.2665, 0.5267], ["Ga", 0.5472, 0.9023, 0.856], ["O", 0.733, 0.8611, 0.4161], ["O", 0.6285, 0.5044, 0.391], ["O", 0.8483, 0.8001, 0.3447], ["O", 0.1914, 0.2593, 0.8012], ["O", 0.303, 0.9135, 0.2415], ["O", 0.9973, 0.9759, 0.4103], ["N", 0.675, 0.8476, 0.6085], ["Ga", 0.062, 0.0645, 0.2779], ["Ga", 0.1438, 0.2341, 0.7355], ["O", 0.852, 0.7382, 0.4412], ["O", 0.1961, 0.9876, 0.6071], ["O", 0.1471, 0.571, 0.641], ["Si", 0.5481, 0.1016, 0.6939], ["Si", 0.7335, 0.1944, 0.8361], ["O", 0.3746, 0.9907, 0.3311], ["O", 0.7532, 0.9191, 0.7245], ["O", 0.6809, 0.2004, 0.4866], ["O", 0.5683, 0.374, 0.5411], ["Si", 0.6014, 0.3771, 0.4249], ["O", 0.1869, 0.4811, 0.2873], ["O", 0.4614, 0.3823, 0.696], ["O", 0.5148, 0.9546, 0.7083], ["O", 0.2525, 0.4049, 0.6414], ["N", 0.1176, 0.8322, 0.8582], ["O", 0.8988, 0.6615, 0.2507], ["O", 0.7661, 0.1186, 0.2344], ["Ga", 0.1589, 0.7297, 0.6806], ["O", 0.947, 0.8824, 0.6477], ["O", 0.764, 0.6617, 0.549], ["N", 0.743, 0.4515, 0.4554], ["N", 0.4886, 0.6992, 0.6928], ["N", 0.9334, 0.619, 0.3499], ["Ga", 0.8179, 0.0165, 0.8438], ["O", 0.1004, 0.1308, 0.5918], ["Ga", 0.7272, 0.775, 0.8578], ["N", 0.9665, 0.3744, 0.4883], ["N", 0.5723, 0.2571, 0.3777], ["O", 0.7697, 0.6489, 0.8534], ["N", 0.4028, 0.079, 0.6758], ["Ga", 0.1251, 0.9503, 0.3759], ["Ga", 0.815, 0.0903, 0.3568], ["Ga", 0.6792, 0.8004, 0.6753], ["O", 0.4606, 0.7905, 0.8016], ["O", 0.4233, 0.2589, 0.7977], ["O", 0.904, 0.3503, 0.6513], ["O", 0.7384, 0.6884, 0.6945], ["O", 0.1488, 0.0163, 0.7861], ["O", 0.6159, 0.9589, 0.4869], ["O", 0.8203, 0.1726, 0.883], ["Ga", 0.6341, 0.5121, 0.6775], ["O", 0.2781, 0.1088, 0.3764], ["Ga", 0.8844, 0.7982, 0.5123], ["Ga", 0.262, 0.4934, 0.4171], ["N", 0.1, 0.936, 0.3049], ["Ga", 0.2775, 0.0358, 0.2766], ["N", 0.9164, 0.2272, 0.3118], ["O", 0.4158, 0.1929, 0.2702], ["O", 0.896, 0.9093, 0.8439], ["Si", 0.8053, 0.1961, 0.6562], ["N", 0.3963, 0.7364, 0.2845], ["O", 0.982, 0.6403, 0.6697], ["Si", 0.7672, 0.9885, 0.2542], ["O", 0.9094, 0.1123, 0.7886], ["O", 0.1352, 0.8604, 0.7043], ["Ga", 0.399, 0.8759, 0.7661], ["O", 0.4691, 0.2995, 0.453], ["O", 0.0584, 0.5856, 0.4282], ["N", 0.5438, 0.5585, 0.6167], ["N", 0.3653, 0.9995, 0.789], ["Ga", 0.2539, 0.1645, 0.8211], ["O", 0.2965, 0.0982, 0.8778], ["Ga", 0.7541, 0.1076, 0.4634], ["Ga", 0.8544, 0.5145, 0.2839], ["O", 0.857, 0.4676, 0.5578], ["Ga", 0.4371, 0.1992, 0.5445], ["O", 0.4156, 0.002, 0.4452], ["Ga", 0.0972, 0.5521, 0.4913], ["O", 0.079, 0.2232, 0.4997], ["O", 0.1326, 0.8165, 0.3986], ["N", 0.3331, 0.405, 0.5331], ["Ga", 0.5098, 0.169, 0.7981], ["Ga", 0.4256, 0.088, 0.391], ["O", 0.847, 0.1381, 0.5297], ["O", 0.4228, 0.9237, 0.8834], ["O", 0.2842, 0.7444, 0.7258], ["Ga", 0.477, 0.4139, 0.7668], ["Ga", 0.4655, 0.4191, 0.5757], ["Si", 0.818, 0.2448, 0.2723], ["Si", 0.868, 0.0553, 0.7299], ["O", 0.0018, 0.0893, 0.705], ["Si", 0.275, 0.6113, 0.3164], ["O", 0.1098, 0.3943, 0.3868], ["O", 0.3498, 0.5895, 0.3632], ["Ga", 0.4895, 0.6723, 0.7672], ["Ga", 0.657, 0.8356, 0.4784], ["N", 0.9105, 0.0012, 0.2432], ["Si", 0.6973, 0.2327, 0.3656], ["Ga", 0.5172, 0.0411, 0.499], ["Ga", 0.9479, 0.7721, 0.6924], ["O", 0.826, 0.1634, 0.7152], ["O", 0.0468, 0.9068, 0.5105], ["Ga", 0.9548, 0.3333, 0.4158], ["N", 0.3011, 0.8054, 0.6263], ["O", 0.6506, 0.493, 0.7546], ["Ga", 0.8182, 0.5825, 0.4076], ["Ga", 0.9541, 0.7674, 0.3044], ["Ga", 0.4902, 0.528, 0.3687], ["Si", 0.2616, 0.2327, 0.3615], ["Ga", 0.3351, 0.3159, 0.4731], ["Ga", 0.3411, 0.977, 0.6113], ["O", 0.8043, 0.8962, 0.5176], ["Si", 0.8513, 0.8437, 0.4015], ["Ga", 0.5237, 0.3036, 0.3136], ["Ga", 0.2552, 0.0053, 0.7348], ["Ga", 0.0174, 0.8711, 0.8172], ["N", 0.456, 0.0638, 0.5592], ["O", 0.4022, 0.3508, 0.3461], ["O", 0.6772, 0.1015, 0.3895], ["Ga", 0.2904, 0.9347, 0.8561], ["O", 0.4024, 0.4806, 0.4326], ["O", 0.1499, 0.6537, 0.5459], ["N", 0.6824, 0.8891, 0.8829], ["Ga", 0.7236, 0.4965, 0.5683], ["O", 0.4092, 0.5083, 0.7827], ["N", 0.0917, 0.3548, 0.724], ["O", 0.373, 0.256, 0.6017], ["O", 0.664, 0.0492, 0.815], ["O", 0.651, 0.7253, 0.7931], ["O", 0.6692, 0.4482, 0.2896], ["O", 0.0641, 0.3388, 0.5782], ["Ga", 0.2005, 0.3031, 0.5806], ["O", 0.8308, 0.3484, 0.3838], ["O", 0.3458, 0.6279, 0.5834], ["O", 0.2851, 0.1588, 0.51], ["N", 0.7146, 0.4554, 0.637], ["Ga", 0.3659, 0.8628, 0.2969], ["Ga", 0.0881, 0.0351, 0.6507], ["O", 0.689, 0.2167, 0.304], ["O", 0.6535, 0.855, 0.2316], ["O", 0.2243, 0.1466, 0.6979], ["H", 0.6577, 0.5216, 0.2909], ["H", 0.8975, 0.9227, 0.2248], ["H", 0.241, 0.8517, 0.2189], ["H", 0.2557, 0.1839, 0.2263], ["H", 0.0793, 0.7462, 0.8744], ["H", 0.3747, 0.1595, 0.8935], ["H", 0.7713, 0.1272, 0.9126], ["H", 0.7097, 0.5664, 0.8659]]}, "structure_after_r2scan": {"lattice_angstrom": [[12.271, 0.0, 0.0], [-6.135, 10.627, 0.0], [0.0, 0.0, 26.384]], "sites_fractional": [["Mo", 0.08, 0.6024, 0.0563], ["Te", 0.7499, 0.2733, 0.9903], ["Te", 0.7516, 0.2753, 0.1244], ["Mo", 0.2488, 0.9419, 0.0566], ["Te", 0.917, 0.6058, 0.9871], ["Te", 0.9167, 0.6061, 0.1251], ["Mo", 0.0833, 0.1038, 0.0568], ["Te", 0.7504, 0.773, 0.9893], ["Te", 0.7518, 0.7722, 0.1239], ["Mo", 0.2502, 0.4437, 0.0563], ["Te", 0.9176, 0.1048, 0.9893], ["Te", 0.9182, 0.1076, 0.1244], ["Mo", 0.4199, 0.7749, 0.0569], ["Te", 0.0836, 0.4397, 0.9873], ["Te", 0.0837, 0.4401, 0.1257], ["Mo", 0.4202, 0.2757, 0.057], ["Te", 0.0841, 0.9402, 0.9872], ["Te", 0.0813, 0.9369, 0.1251], ["Mo", 0.5819, 0.6044, 0.0566], ["Te", 0.251, 0.2742, 0.9894], ["Te", 0.2507, 0.2757, 0.1236], ["Mo", 0.7491, 0.9406, 0.0571], ["Te", 0.4178, 0.6086, 0.988], ["Te", 0.4177, 0.6076, 0.1253], ["Mo", 0.5826, 0.105, 0.0577], ["Te", 0.2499, 0.773, 0.9893], ["Te", 0.2485, 0.772, 0.123], ["Mo", 0.7501, 0.443, 0.0564], ["Te", 0.4191, 0.1077, 0.9899], ["Te", 0.4166, 0.1075, 0.1254], ["Mo", 0.9197, 0.7723, 0.0557], ["Te", 0.5835, 0.4407, 0.9877], ["Te", 0.5847, 0.4412, 0.1258], ["Mo", 0.9205, 0.2749, 0.0566], ["Te", 0.5844, 0.9417, 0.9891], ["Te", 0.5835, 0.9405, 0.1262], ["O", 0.8529, 0.3207, 0.8], ["O", 0.2681, 0.5751, 0.4762], ["N", 0.1577, 0.2095, 0.3216], ["O", 0.8813, 0.394, 0.2525], ["Ga", 0.397, 0.2325, 0.6682], ["Ga", 0.5734, 0.7601, 0.2857], ["Ga", 0.8877, 0.4931, 0.6372], ["Ga", 0.0524, 0.1447, 0.4387], ["Ga", 0.7569, 0.6662, 0.7718], ["O", 0.6674, 0.163, 0.6506], ["Ga", 0.1636, 0.0459, 0.5484], ["Ga", 0.6545, 0.7107, 0.5751], ["O", 0.2008, 0.6773, 0.3401], ["O", 0.7365, 0.9644, 0.3161], ["O", 0.583, 0.6326, 0.315], ["Ga", 0.3881, 0.5811, 0.5206], ["Ga", 0.8058, 0.0009, 0.5765], ["Ga", 0.416, 0.5659, 0.6479], ["Si", 0.0945, 0.6788, 0.3795], ["O", 0.5596, 0.6946, 0.5123], ["O", 0.2036, 0.0934, 0.2277], ["Ga", 0.427, 0.8074, 0.6751], ["Ga", 0.9608, 0.3018, 0.7622], ["Si", 0.2452, 0.6712, 0.594], ["O", 0.2245, 0.254, 0.4192], ["O", 0.9282, 0.7691, 0.7637], ["O", 0.6354, 0.2396, 0.85], ["O", 0.8603, 0.1246, 0.6246], ["O", 0.6083, 0.2071, 0.7405], ["N", 0.9111, 0.1569, 0.4208], ["Ga", 0.1041, 0.4093, 0.6552], ["Ga", 0.8178, 0.3785, 0.4983], ["Ga", 0.1034, 0.3306, 0.3179], ["Si", 0.9992, 0.2733, 0.5269], ["Ga", 0.5597, 0.9175, 0.8564], ["O", 0.7471, 0.8675, 0.4169], ["O", 0.6414, 0.5113, 0.3923], ["O", 0.8623, 0.8052, 0.3456], ["O", 0.1985, 0.2681, 0.8006], ["O", 0.3196, 0.9178, 0.242], ["O", 0.0105, 0.9828, 0.4103], ["N", 0.688, 0.8557, 0.609], ["Ga", 0.0766, 0.0685, 0.2777], ["Ga", 0.1538, 0.2423, 0.7346], ["O", 0.8657, 0.7447, 0.4419], ["O", 0.2065, 0.9953, 0.607], ["O", 0.1578, 0.578, 0.6408], ["Si", 0.557, 0.1104, 0.6942], ["Si", 0.7428, 0.2079, 0.833], ["O", 0.3901, 0.9952, 0.3317], ["O", 0.7629, 0.9273, 0.7252], ["O", 0.6955, 0.2073, 0.4878], ["O", 0.5814, 0.3802, 0.5423], ["Si", 0.6146, 0.384, 0.426], ["O", 0.2019, 0.4861, 0.2881], ["O", 0.4722, 0.3906, 0.6955], ["O", 0.5244, 0.9638, 0.7087], ["O", 0.2647, 0.413, 0.6416], ["N", 0.1268, 0.8335, 0.8535], ["O", 0.9107, 0.6672, 0.2514], ["O", 0.7779, 0.1226, 0.2362], ["Ga", 0.1696, 0.74, 0.6811], ["O", 0.9572, 0.889, 0.6474], ["O", 0.7743, 0.6681, 0.5489], ["N", 0.7567, 0.4581, 0.4561], ["N", 0.4997, 0.7083, 0.6931], ["N", 0.9465, 0.625, 0.3502], ["Ga", 0.8337, 0.0324, 0.8459], ["O", 0.1111, 0.1382, 0.5923], ["Ga", 0.7395, 0.7895, 0.8582], ["N", 0.9799, 0.3809, 0.4887], ["N", 0.5856, 0.264, 0.3785], ["O", 0.7822, 0.6627, 0.8521], ["N", 0.4117, 0.0865, 0.6756], ["Ga", 0.1389, 0.9555, 0.3765], ["Ga", 0.8297, 0.098, 0.3572], ["Ga", 0.6897, 0.8085, 0.6761], ["O", 0.472, 0.8009, 0.8022], ["O", 0.4287, 0.2653, 0.7965], ["O", 0.9138, 0.3576, 0.6509], ["O", 0.7483, 0.6964, 0.6951], ["O", 0.1565, 0.0251, 0.785], ["O", 0.6291, 0.9657, 0.4874], ["O", 0.8376, 0.1907, 0.8774], ["Ga", 0.6458, 0.5205, 0.6782], ["O", 0.2913, 0.1137, 0.3773], ["Ga", 0.8954, 0.8044, 0.5126], ["Ga", 0.2752, 0.4994, 0.4177], ["N", 0.1147, 0.9412, 0.3057], ["Ga", 0.2893, 0.038, 0.2752], ["N", 0.9294, 0.2362, 0.3129], ["O", 0.4256, 0.1967, 0.2721], ["O", 0.9088, 0.9222, 0.8439], ["Si", 0.8144, 0.2039, 0.6559], ["N", 0.4105, 0.7409, 0.2857], ["O", 0.9929, 0.6484, 0.6706], ["Si", 0.7803, 0.9933, 0.2556], ["O", 0.9194, 0.124, 0.7885], ["O", 0.1449, 0.8702, 0.7039], ["Ga", 0.4092, 0.8854, 0.7674], ["O", 0.4827, 0.3062, 0.4544], ["O", 0.0688, 0.5902, 0.4288], ["N", 0.5551, 0.5663, 0.6169], ["N", 0.3736, 0.0081, 0.7893], ["Ga", 0.2599, 0.1725, 0.8209], ["O", 0.296, 0.1017, 0.8767], ["Ga", 0.7673, 0.1139, 0.4632], ["Ga", 0.8669, 0.5202, 0.2838], ["O", 0.8699, 0.4754, 0.5584], ["Ga", 0.4484, 0.2065, 0.5444], ["O", 0.4302, 0.0118, 0.4463], ["Ga", 0.1101, 0.5585, 0.4915], ["O", 0.093, 0.2312, 0.4999], ["O", 0.1456, 0.8213, 0.3992], ["N", 0.3465, 0.4131, 0.5335], ["Ga", 0.517, 0.1772, 0.7987], ["Ga", 0.4387, 0.0933, 0.3908], ["O", 0.861, 0.1442, 0.5293], ["O", 0.4302, 0.9313, 0.8835], ["O", 0.2946, 0.7547, 0.7262], ["Ga", 0.4865, 0.4214, 0.7665], ["Ga", 0.479, 0.4271, 0.5759], ["Si", 0.8298, 0.2505, 0.2725], ["Si", 0.8774, 0.0637, 0.7304], ["O", 0.0104, 0.0962, 0.7049], ["Si", 0.288, 0.6168, 0.3172], ["O", 0.1233, 0.3993, 0.3874], ["O", 0.3636, 0.5944, 0.3638], ["Ga", 0.5003, 0.683, 0.7679], ["Ga", 0.6688, 0.8416, 0.4786], ["N", 0.923, 0.0044, 0.2451], ["Si", 0.7104, 0.2396, 0.3662], ["Ga", 0.532, 0.0491, 0.5001], ["Ga", 0.9563, 0.7795, 0.693], ["O", 0.8349, 0.1707, 0.7147], ["O", 0.0572, 0.9151, 0.5108], ["Ga", 0.9684, 0.3405, 0.4159], ["N", 0.3103, 0.8128, 0.6268], ["O", 0.6599, 0.5009, 0.7548], ["Ga", 0.8313, 0.5889, 0.4077], ["Ga", 0.9676, 0.7738, 0.3045], ["Ga", 0.5025, 0.5326, 0.3692], ["Si", 0.2743, 0.237, 0.3618], ["Ga", 0.3482, 0.3239, 0.4734], ["Ga", 0.3514, 0.9847, 0.6117], ["O", 0.8153, 0.9017, 0.5184], ["Si", 0.8656, 0.8504, 0.4021], ["Ga", 0.5362, 0.309, 0.3139], ["Ga", 0.2648, 0.0134, 0.7353], ["Ga", 0.0269, 0.8804, 0.8171], ["N", 0.4673, 0.0711, 0.5596], ["O", 0.4151, 0.3555, 0.3473], ["O", 0.6913, 0.1087, 0.3902], ["Ga", 0.298, 0.9413, 0.8566], ["O", 0.4154, 0.4865, 0.4333], ["O", 0.1624, 0.6615, 0.5457], ["N", 0.6955, 0.9047, 0.882], ["Ga", 0.7364, 0.5043, 0.5686], ["O", 0.4193, 0.5171, 0.7807], ["N", 0.101, 0.3616, 0.7224], ["O", 0.3842, 0.2643, 0.6016], ["O", 0.6695, 0.062, 0.8135], ["O", 0.6609, 0.7342, 0.7938], ["O", 0.6818, 0.4539, 0.2911], ["O", 0.0772, 0.3456, 0.5784], ["Ga", 0.215, 0.3102, 0.5812], ["O", 0.8437, 0.3553, 0.3846], ["O", 0.357, 0.6359, 0.5839], ["O", 0.296, 0.1663, 0.5103], ["N", 0.7272, 0.4651, 0.6374], ["Ga", 0.387, 0.8721, 0.2959], ["Ga", 0.0978, 0.0415, 0.6512], ["O", 0.7015, 0.2229, 0.3048], ["O", 0.6662, 0.8608, 0.233], ["O", 0.2344, 0.1563, 0.6973], ["H", 0.6695, 0.527, 0.2911], ["H", 0.9131, 0.9334, 0.2221], ["H", 0.277, 0.8648, 0.2129], ["H", 0.2639, 0.1806, 0.2204], ["H", 0.0866, 0.7538, 0.8744], ["H", 0.3625, 0.1586, 0.8992], ["H", 0.813, 0.1808, 0.9128], ["H", 0.735, 0.5829, 0.8691]]}, "definitions": "The barrier for holes is the channel's valence edge less the insulator's, and that for electrons is the insulator's conduction edge less the channel's. By our own rule, the glass's valence edge passes over one filled level for every 20 anions, which in oxides usually puts it 0.2 to 0.7 eV under the highest, and with nitrogen can put it further. Its conduction edge passes over up to as many empty levels that are spread over fewer than ten atoms.", "run_times": ["r²SCAN and HSE06 on the channel in our DFT code, 2 runs (3 to 12 atoms): 17 to 235 s each on 16 vCPUs (AMD EPYC, Intel Xeon).", "melt, quench and vibrations of the glass with PET-MAD, 6 runs (125 atoms): 1,916 to 2,799 s each on 4 vCPUs (AMD EPYC).", "r²SCAN relaxation of the glass in our DFT code, 6 runs (125 atoms): 270 to 774 s each on 16 vCPUs (AMD EPYC, Intel Xeon).", "levels of the glass in our DFT code, once with HSE06 and twice with dielectric-dependent PBE0, 6 runs (125 atoms): 382 to 780 s each on 16 vCPUs (AMD EPYC).", "melt and quench of the film with PET-MAD, 16 runs (183 atoms): 1,636 to 3,829 s each on 4 vCPUs (AMD EPYC, Intel Xeon).", "relaxation of the sheet on the film with PET-MAD and D3, 16 runs (219 atoms): 461 to 968 s each on 4 vCPUs (AMD EPYC, Intel Xeon).", "r²SCAN+rVV10 relaxation of the stack in our DFT code, 16 runs (219 atoms): 124 to 299 s each on 16 vCPUs (AMD EPYC, Intel Xeon)."]}